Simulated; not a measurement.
{"molecule": "Al(SH)3", "what": "The cross section and rate for the ionisation of tris(sulfanyl)aluminium by electrons, with its polarisability, in the gas", "formula": "H3AlS3", "ligands": {"SH": "sulfanyl"}, "about": "Each species is calculated as one molecule in vacuum, in its lowest form found. Molecules are chosen to fill series, and some have never been made.", "series": ["The ions of M(SH)3, in the gas", "The ions of AlX3, in the gas", "The ions of AlH₃₋ₙ(SH)ₙ, in the gas", "The ions of AlMe₃₋ₙ(SH)ₙ, in the gas", "The ions of AlCl₃₋ₙ(SH)ₙ, in the gas", "The ions of Al(SH)ₙ, in the gas"], "method": {"structure": "The lowest form found of the neutral, a singlet, from starts that the learned potential OrbMol-v2 proposed. It was relaxed in ωB97X-D3(BJ), in PySCF.", "cross_section": "The binary-encounter-Bethe (BEB) model of Kim and Rudd (Phys. Rev. A 50, 3954), a formula with no fitted constant, on the binding and kinetic energies of Hartree–Fock orbitals from PySCF 2.15.1. Those are in def2-TZVP. The level with the largest share (95%) of the orbital that ωB97X-D3(BJ)'s ion lacks is moved to ωB97M-V's vertical ionisation energy, as is any that lies above that, and the others keep Hartree–Fock's energies, which are often too deep. The rates depend strongly on those levels, so they're rougher than the peak. It's the total over all the ions that a collision gives, but leaves out excitation followed by autoionisation. Orbitals of like energies are listed together. Atoms beyond Ne have that basis uncontracted, and SBKJC core potentials, after Huo and Kim (Chem. Phys. Lett. 319, 576). Ionisation from those cores is left out.", "on_G₀W₀'s_levels": "The same sum, on ωB97X-D3(BJ)'s orbitals in that basis, with their binding energies from PySCF's G₀W₀ (density-fitted, by analytic continuation), and with no level moved. Each estimates a band of the photoelectron spectrum, without spin–orbit coupling, though beyond about 20 eV a real band often breaks up into satellites. Levels that DFT puts deeper than 40 eV only keep DFT's energies, and are marked so. A level's make-up is Löwdin's, in the free atoms' orbitals.", "dipole_and_polarisability": "ωB97M-V without its VV10 term, in PySCF, with all electrons in x2c-TZVPPall and diffuse functions. The polarisability is the electronic part alone, from the dipole in small static fields."}, "checks_against_measurements": ["On 13 measured peak cross sections of main-group molecules (etchants, CO2 and halides of Si, Ga, Ge and Sn), BEB on Hartree–Fock's levels is off by a mean of 1.54 Å² (20.6%), and it misses the limits that were set beforehand (20% in values, 50% in their differences, and 85% of those with the right sign). Its mean signed error is -9.8%, and its largest is 3.71 Å². Its differences between related molecules are 38% off, and 10 of the 11 that are clearly not zero have the right sign. On those 13, BEB on G₀W₀'s levels is off by 22.7%, and misses the limits too. On 7 more (alcohols, oxides of nitrogen and C2H2), which are too few to judge, the two are off by 12.5% and 20.6%, or 16.1% and 19.5% with a rough value for SiMe4.", "The rates, and the cross sections away from the peak, aren't checked.", "On 240 measured photoelectron bands up to 20 eV, of 50 small closed-shell molecules with no metal (matched in order), G₀W₀ is off by a mean of 0.24 eV (1.6%) and at most 1.0 eV, which passes the limit of 3% that was set beforehand. On 58 measured first bands of closed shells, many with heavy atoms, G₀W₀ is off by a mean of 0.15 eV (1.3%) and at most 0.5 eV, which passes the limit of 3% that was set beforehand. Radicals' aren't checked.", "On 16 measured polarisabilities (of hydrides, halides, three metallocenes and OsO4), ωB97M-V is off by a mean of 0.31 Å³ (3.6%), which passes the limit of 6% that was set beforehand, as do its trends. It had no case like this one, so this counts as unchecked."], "vertical_ionisation_energy_eV": {"ωB97M-V": 10.05, "PBE0-D3(BJ)": 9.63, "r²SCAN-D4": 9.41, "B2GP-PLYP-D3(BJ)": 9.9, "CCSD(T)": 10.12}, "Hartree–Fock_orbitals_[binding_eV,kinetic_eV,electrons]": [[10.5, 17.7, 4, "moved to the ionisation energy"], [11.4, 15.2, 2], [11.8, 18.7, 4], [13.5, 17.3, 2], [15.4, 17.6, 4], [15.8, 16.3, 2], [26.1, 11.9, 4], [26.7, 10.6, 2]], "BEB_cross_section_Å²": {"12 eV": 0.821, "15 eV": 3.04, "20 eV": 6.83, "30 eV": 11.3, "50 eV": 14.3, "70 eV": 14.4, "100 eV": 13.4, "200 eV": 9.9, "500 eV": 5.49, "1000 eV": 3.25}, "its_peak": {"eV": 60, "Å²": 14.5}, "BEB_rate_coefficient_for_Maxwellian_electrons_m³_per_s": {"kT = 2 eV": {"value": 4.8e-16, "with_the_methods'_highest_and_lowest_ionisation_energies": [4.6e-16, 6.4e-16]}, "kT = 3 eV": {"value": 3.9e-15, "with_the_methods'_highest_and_lowest_ionisation_energies": [3.8e-15, 4.7e-15]}, "kT = 5 eV": {"value": 2.4e-14, "with_the_methods'_highest_and_lowest_ionisation_energies": [2.4e-14, 2.7e-14]}, "kT = 10 eV": {"value": 1.2e-13, "with_the_methods'_highest_and_lowest_ionisation_energies": [1.2e-13, 1.2e-13]}}, "on_G₀W₀'s_levels": {"G₀W₀_levels_[binding_eV,kinetic_eV,electrons,make-up]": [[10.2, 18.0, 4, "99% S 3p"], [11.1, 15.2, 2, "79% S 3p"], [11.4, 18.9, 4, "89% S 3p"], [13.0, 17.6, 2, "70% S 3p"], [14.7, 17.6, 4, "57% S 3p, 26% H 1s"], [15.0, 16.0, 2, "58% S 3p, 20% Al 3s"], [22.5, 12.1, 4, "69% S 3s"], [23.0, 10.6, 2, "68% S 3s"]], "BEB_cross_section_Å²": {"12 eV": 0.916, "15 eV": 3.3, "20 eV": 7.36, "30 eV": 12.3, "50 eV": 15.3, "70 eV": 15.3, "100 eV": 14.2, "200 eV": 10.5, "500 eV": 5.79, "1000 eV": 3.42}, "its_peak": {"eV": 60, "Å²": 15.5}, "BEB_rate_coefficient_for_Maxwellian_electrons_m³_per_s": {"kT = 2 eV": 5.1e-16, "kT = 3 eV": 4.2e-15, "kT = 5 eV": 2.6e-14, "kT = 10 eV": 1.3e-13}, "agreement": "Its first level, at 10.19 eV, is 1% above ωB97M-V's vertical ionisation energy. Its peak is 7% above that on Hartree–Fock's levels, and its rate at kT = 3 eV is 8% above theirs."}, "in_ωB97M-V": {"dipole_moment_D": 0.05, "mean_polarisability_Å³": 13.4}, "atoms_in_ωB97X-D3(BJ)_Å": "Al 0.000 0.000 0.000; S 1.027 1.812 0.595; H 2.101 1.146 1.043; S 0.923 -1.930 0.343; H -0.098 -2.599 -0.212; S -1.955 0.116 -0.926; H -1.972 1.457 -0.893", "run_times": ["ωB97X-D3(BJ) relaxations of a neutral species, with its vibrations, and its single points in four functionals and with spin–orbit coupling, and its ions at that structure, its Hartree–Fock orbitals and its dipole in small fields, in PySCF (7 atoms): 332 s on 4 vCPUs (Intel Xeon).", "ωB97X-D3(BJ) single points of a neutral and its cation, with the neutral's Hartree–Fock orbitals and G0W0 levels, in PySCF (7 atoms): 41 s on 4 vCPUs (Intel Xeon)."]}